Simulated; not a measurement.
{"formula": "Sr3Ce(CO3)3(PO4)", "space_group": "R3m", "property": "magnetic ground state among collinear orders", "method": {"name": "r²SCAN+U (U = 1 eV on Ce)", "program": "dft", "known_error": "On oxides and halides of Ce and uranium we have tested it on only two measured magnets, which are too few to give its error."}, "notes": ["The moments are spins alone, and a site's is that within a sphere whose radius is about 0.4 of its atom's shortest bond.", "The electrons with a U may settle in several states, and this is the lowest that a search found in this cell. The moment on Ce is the spin alone, without the orbital moment, which opposes the spin and is usually larger.", "In our tests on UO₂, CeO₂ and CeF₃, the gap in r²SCAN+U was about 1 to 3 eV too narrow (against the measured gaps in Chen and Kaltsoyannis, J. Phys. Chem. C 126, 11426, 2022; Lukens et al., Chemical Science, 2023; and Itoh et al., Journal of Luminescence, 2009)."], "caution": "Some of these results are doubtful; see the notes after them.", "values": {"magnetic_order": "ferromagnetic", "kind_of_order_is_decided_in_this_method": false, "net_moment_μB_per_formula_unit": 1.0, "magnetisation_T": 0.043, "site_moments_μB": {"Ce": 0.95}, "list_of_orders": [{"order": "spins opposed in all of the Ce–Ce pairs at 6.58 Å", "energy_meV_per_magnetic_atom": -0.1}, {"order": "parallel spins", "energy_meV_per_magnetic_atom": 0}, {"order": "spins opposed in 2/3 of the Ce–Ce pairs at 6.58 Å", "energy_meV_per_magnetic_atom": 0.0}, {"order": "spins opposed in 1/3 of the Ce–Ce pairs at 6.58 Å", "energy_meV_per_magnetic_atom": 0.0}]}, "structure": {"cell": {"a": 10.078, "c": 9.242}, "sites": [["Sr", "9b", 0.1493, 0.8507, 0], ["Ce", "3a", 0, 0, 0.6248], ["C", "9b", 0.167, 0.833, 0.5248], ["P", "3a", 0, 0, 0.201], ["O", "3a", 0, 0, 0.366], ["O", "9b", 0.2389, 0.7611, 0.4969], ["O", "9b", 0.2506, 0.7494, 0.8092], ["O", "18c", 0.0208, 0.2617, 0.5438]], "relaxed_in": "r²SCAN+U (U = 1 eV on Ce)", "starting_structure": "a calculated one from the Materials Project"}, "ground_state": {"method": "r²SCAN+U", "program": "dft", "energy_above_hull_meV_per_atom": 5}, "notes_on_the_results": {"notes": ["By their coarse meshes of k-points, the list's energies can be several meV off.", "The lowest orders that were compared lie within 1 meV per magnetic atom of each other, so in this method the crystal would order only below about 10 K, if at all, unless other pairs of spins couple more strongly.", "The magnetic order is undecided, since the lowest states are too close to rank with confidence. One of them has opposed spins and no net moment, and the values are for another.", "This is the lowest state found from five collinear starts. The list's distances and energies, per Ce, are from rougher runs with fewer k-points, on the structure relaxed from parallel spins. With the full k-points, and relaxed only where that promised a gain, the best other state lies within 0.1 meV per Ce of it. The list leaves out the state without moments, which lies at +975."]}}